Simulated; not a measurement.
{"formula": "ZrMo2O8", "space_group": "P-31c", "property": "infrared spectrum", "method": {"name": "r²SCAN+rVV10, from the harmonic vibrations at Γ and the Born charges, with the response to a field in r²SCAN", "program": "dft", "known_error": "In our tests of r²SCAN on 200 measured infrared and Raman lines of 41 crystals, half of the frequencies were within 1.6% and nine in ten within 7%, soft ones worst, but no intensity was compared with a measurement."}, "notes": ["By symmetry, the optical modes are 16A1g + 32Eg, seen in Raman spectra alone; 16A2u + 33Eu, seen in infrared spectra alone; and 17A1u + 16A2g, seen in neither.", "Only a few kinds of bond are examined in naming a mode's motion, so it may also stretch others.", "The lines are at their harmonic, transverse frequencies, and a negative one is imaginary. Stability away from Γ wasn't calculated. Intensities are areas, averaged over directions and for a mole of the formula as it's written. A relative one has the largest as 100, and is null where symmetry forbids the line. Brackets give the direction of the field that is absorbed. Only the main shares of the kinetic energy are given.", "The remaining notes are on the crystal's structure and ground state.", "A real form can lie above another if it is made at high pressure or temperature. DFT can also misrank two forms, as r²SCAN puts rutile above anatase, and hcp Co above bcc.", "In a wide-gap oxide of Ti, V, Nb, Ta, Mo or W, the gap in r²SCAN+rVV10 is typically 0 to 15% below the measured edge of absorption, by our tests."], "caution": "Some of these results are doubtful; see the notes after them.", "structure": {"cell": {"a": 10.121, "c": 11.394}, "sites": [["Zr", "2b", 0, 0, 0], ["Zr", "4f", "1/3", "2/3", 0.03], ["Mo", "12i", 0.0168, 0.343, 0.6534], ["O", "12i", 0.0049, 0.1699, 0.1054], ["O", "12i", 0.052, 0.3647, 0.8007], ["O", "12i", 0.1623, 0.4956, 0.1314], ["O", "12i", 0.1611, 0.5001, 0.5723]], "relaxed_in": "r²SCAN+rVV10", "starting_structure": "a calculated one from the Materials Project"}, "values": {"infrared_active_lines": 49, "strongest_line_cm-1": 751, "its_intensity_km_per_mol": 7483, "total_intensity_km_per_mol": 15549, "highest_polar_longitudinal_frequency_cm-1": 1021, "lines": [{"frequency_cm-1": -21, "symmetry": "A1u", "relative_intensity": null, "raman_active": false, "kinetic_energy": "O 56%, Zr 26%, Mo 18%"}, {"frequency_cm-1": 44, "symmetry": "Eu (⊥ c)", "relative_intensity": 0, "raman_active": false, "kinetic_energy": "Mo 51%, O 26%, Zr 23%", "motion": "shifts MoO₄ groups"}, {"frequency_cm-1": 54, "symmetry": "Eg", "relative_intensity": null, "raman_active": true, "kinetic_energy": "O 84%", "motion": "turns MoO₄ groups"}, {"frequency_cm-1": 56, "symmetry": "A2u (∥ c)", "relative_intensity": 0, "raman_active": false, "kinetic_energy": "O 42%, Zr 35%, Mo 23%"}, {"frequency_cm-1": 58, "symmetry": "A2g", "relative_intensity": null, "raman_active": false, "kinetic_energy": "O 39%, Zr 34%, Mo 27%"}, {"frequency_cm-1": 61, "symmetry": "A1u", "relative_intensity": null, "raman_active": false, "kinetic_energy": "Mo 42%, O 33%, Zr 25%", "motion": "shifts MoO₄ groups"}, {"frequency_cm-1": 62, "symmetry": "A1g", "relative_intensity": null, "raman_active": true, "kinetic_energy": "O 35%, Mo 33%, Zr 32%"}, {"frequency_cm-1": 64, "symmetry": "Eg", "relative_intensity": null, "raman_active": true, "kinetic_energy": "O 65%, Mo 32%"}, {"frequency_cm-1": 83, "symmetry": "Eu (⊥ c)", "relative_intensity": 0, "raman_active": false, "kinetic_energy": "Mo 46%, O 41%", "motion": "shifts MoO₄ groups"}, {"frequency_cm-1": 85, "symmetry": "Eg", "relative_intensity": null, "raman_active": true, "kinetic_energy": "Mo 45%, O 43%", "motion": "shifts MoO₄ groups"}, {"frequency_cm-1": 91, "symmetry": "Eg", "relative_intensity": null, "raman_active": true, "kinetic_energy": "Mo 50%, O 29%, Zr 21%", "motion": "shifts MoO₄ groups"}, {"frequency_cm-1": 95, "symmetry": "Eu (⊥ c)", "relative_intensity": 0, "raman_active": false, "kinetic_energy": "O 64%, Mo 22%"}, {"frequency_cm-1": 96, "symmetry": "A2g", "relative_intensity": null, "raman_active": false, "kinetic_energy": "O 70%, Mo 30%", "motion": "turns MoO₄ groups"}, {"frequency_cm-1": 99, "symmetry": "Eg", "relative_intensity": null, "raman_active": true, "kinetic_energy": "O 75%, Mo 21%", "motion": "turns MoO₄ groups"}, {"frequency_cm-1": 100, "symmetry": "Eu (⊥ c)", "relative_intensity": 0, "raman_active": false, "kinetic_energy": "O 59%, Mo 24%, Zr 17%"}, {"frequency_cm-1": 104, "symmetry": "A1g", "relative_intensity": null, "raman_active": true, "kinetic_energy": "O 92%", "motion": "turns MoO₄ groups"}, {"frequency_cm-1": 106, "symmetry": "Eu (⊥ c)", "relative_intensity": 0, "raman_active": false, "kinetic_energy": "O 58%, Mo 37%"}, {"frequency_cm-1": 108, "symmetry": "A2u (∥ c)", "relative_intensity": 0, "raman_active": false, "kinetic_energy": "O 72%, Mo 28%", "motion": "turns MoO₄ groups"}, {"frequency_cm-1": 110, "symmetry": "Eg", "relative_intensity": null, "raman_active": true, "kinetic_energy": "O 63%, Mo 28%"}, {"frequency_cm-1": 110, "symmetry": "A2g", "relative_intensity": null, "raman_active": false, "kinetic_energy": "O 84%, Mo 16%", "motion": "turns MoO₄ groups"}, {"frequency_cm-1": 113, "symmetry": "A1u", "relative_intensity": null, "raman_active": false, "kinetic_energy": "O 60%, Mo 36%", "motion": "shifts MoO₄ groups"}, {"frequency_cm-1": 123, "symmetry": "Eu (⊥ c)", "relative_intensity": 0, "raman_active": false, "kinetic_energy": "O 86%", "motion": "turns MoO₄ groups"}, {"frequency_cm-1": 124, "symmetry": "A1g", "relative_intensity": null, "raman_active": true, "kinetic_energy": "O 70%, Mo 30%"}, {"frequency_cm-1": 140, "symmetry": "Eu (⊥ c)", "relative_intensity": 0, "raman_active": false, "kinetic_energy": "O 56%, Mo 39%", "motion": "shifts MoO₄ groups"}, {"frequency_cm-1": 145, "symmetry": "A2u (∥ c)", "relative_intensity": 0, "raman_active": false, "kinetic_energy": "O 80%, Mo 18%", "motion": "turns MoO₄ groups"}, {"frequency_cm-1": 146, "symmetry": "Eu (⊥ c)", "relative_intensity": 0, "raman_active": false, "kinetic_energy": "O 66%, Mo 32%", "motion": "shifts MoO₄ groups"}, {"frequency_cm-1": 151, "symmetry": "Eg", "relative_intensity": null, "raman_active": true, "kinetic_energy": "O 53%, Mo 47%", "motion": "shifts MoO₄ groups"}, {"frequency_cm-1": 153, "symmetry": "A1u", "relative_intensity": null, "raman_active": false, "kinetic_energy": "O 76%, Mo 22%", "motion": "turns MoO₄ groups"}, {"frequency_cm-1": 154, "symmetry": "Eg", "relative_intensity": null, "raman_active": true, "kinetic_energy": "O 86%"}, {"frequency_cm-1": 154, "symmetry": "A2g", "relative_intensity": null, "raman_active": false, "kinetic_energy": "O 53%, Mo 47%", "motion": "shifts MoO₄ groups"}, {"frequency_cm-1": 159, "symmetry": "A2u (∥ c)", "relative_intensity": 0, "raman_active": false, "kinetic_energy": "O 68%, Mo 29%", "motion": "shifts MoO₄ groups"}, {"frequency_cm-1": 162, "symmetry": "Eu (⊥ c)", "relative_intensity": 0, "raman_active": false, "kinetic_energy": "O 76%, Mo 18%", "motion": "turns MoO₄ groups"}, {"frequency_cm-1": 162, "symmetry": "A1g", "relative_intensity": null, "raman_active": true, "kinetic_energy": "O 65%, Mo 35%", "motion": "shifts MoO₄ groups"}, {"frequency_cm-1": 163, "symmetry": "A2g", "relative_intensity": null, "raman_active": false, "kinetic_energy": "O 81%, Mo 17%"}, {"frequency_cm-1": 165, "symmetry": "A1u", "relative_intensity": null, "raman_active": false, "kinetic_energy": "O 60%, Mo 37%"}, {"frequency_cm-1": 165, "symmetry": "Eg", "relative_intensity": null, "raman_active": true, "kinetic_energy": "O 60%, Mo 38%", "motion": "shifts MoO₄ groups"}, {"frequency_cm-1": 171, "symmetry": "Eg", "relative_intensity": null, "raman_active": true, "kinetic_energy": "O 66%, Mo 34%"}, {"frequency_cm-1": 172, "symmetry": "A2u (∥ c)", "relative_intensity": 0, "raman_active": false, "kinetic_energy": "O 95%", "motion": "turns MoO₄ groups"}, {"frequency_cm-1": 179, "symmetry": "A1g", "relative_intensity": null, "raman_active": true, "kinetic_energy": "O 72%, Mo 20%"}, {"frequency_cm-1": 186, "symmetry": "A2g", "relative_intensity": null, "raman_active": false, "kinetic_energy": "O 57%, Mo 37%"}, {"frequency_cm-1": 187, "symmetry": "A1g", "relative_intensity": null, "raman_active": true, "kinetic_energy": "Mo 59%, O 41%", "motion": "shifts MoO₄ groups"}, {"frequency_cm-1": 189, "symmetry": "Eu (⊥ c)", "relative_intensity": 0, "raman_active": false, "kinetic_energy": "O 80%", "motion": "turns MoO₄ groups"}, {"frequency_cm-1": 190, "symmetry": "A1u", "relative_intensity": null, "raman_active": false, "kinetic_energy": "O 85%", "motion": "turns MoO₄ groups"}, {"frequency_cm-1": 195, "symmetry": "Eg", "relative_intensity": null, "raman_active": true, "kinetic_energy": "O 83%", "motion": "turns MoO₄ groups"}, {"frequency_cm-1": 207, "symmetry": "A2u (∥ c)", "relative_intensity": 0, "raman_active": false, "kinetic_energy": "O 60%, Zr 36%"}, {"frequency_cm-1": 208, "symmetry": "Eg", "relative_intensity": null, "raman_active": true, "kinetic_energy": "O 91%", "motion": "turns MoO₄ groups"}, {"frequency_cm-1": 211, "symmetry": "A2g", "relative_intensity": null, "raman_active": false, "kinetic_energy": "O 60%, Zr 38%"}, {"frequency_cm-1": 212, "symmetry": "Eu (⊥ c)", "relative_intensity": 5, "raman_active": false, "kinetic_energy": "O 77%, Zr 20%", "motion": "turns MoO₄ groups"}, {"frequency_cm-1": 214, "symmetry": "Eu (⊥ c)", "relative_intensity": 23, "raman_active": false, "kinetic_energy": "Zr 52%, O 44%"}, {"frequency_cm-1": 225, "symmetry": "A1g", "relative_intensity": null, "raman_active": true, "kinetic_energy": "Zr 48%, O 38%"}, {"frequency_cm-1": 227, "symmetry": "A1u", "relative_intensity": null, "raman_active": false, "kinetic_energy": "O 51%, Zr 41%"}, {"frequency_cm-1": 229, "symmetry": "Eu (⊥ c)", "relative_intensity": 2, "raman_active": false, "kinetic_energy": "O 60%, Zr 33%"}, {"frequency_cm-1": 243, "symmetry": "Eg", "relative_intensity": null, "raman_active": true, "kinetic_energy": "O 46%, Zr 41%"}, {"frequency_cm-1": 246, "symmetry": "A2u (∥ c)", "relative_intensity": 2, "raman_active": false, "kinetic_energy": "Zr 51%, Mo 26%, O 23%"}, {"frequency_cm-1": 247, "symmetry": "Eu (⊥ c)", "relative_intensity": 0, "raman_active": false, "kinetic_energy": "Zr 55%, O 34%"}, {"frequency_cm-1": 252, "symmetry": "Eu (⊥ c)", "relative_intensity": 0, "raman_active": false, "kinetic_energy": "Zr 49%, O 35%, Mo 16%"}, {"frequency_cm-1": 252, "symmetry": "A1u", "relative_intensity": null, "raman_active": false, "kinetic_energy": "O 35%, Zr 34%, Mo 32%"}, {"frequency_cm-1": 257, "symmetry": "Eg", "relative_intensity": null, "raman_active": true, "kinetic_energy": "Zr 44%, O 38%, Mo 18%"}, {"frequency_cm-1": 268, "symmetry": "A2g", "relative_intensity": null, "raman_active": false, "kinetic_energy": "O 79%, Mo 16%", "motion": "bends MoO₄ groups"}, {"frequency_cm-1": 268, "symmetry": "Eg", "relative_intensity": null, "raman_active": true, "kinetic_energy": "O 91%", "motion": "bends MoO₄ groups"}, {"frequency_cm-1": 269, "symmetry": "Eu (⊥ c)", "relative_intensity": 0, "raman_active": false, "kinetic_energy": "O 94%", "motion": "bends MoO₄ groups"}, {"frequency_cm-1": 274, "symmetry": "A2u (∥ c)", "relative_intensity": 0, "raman_active": false, "kinetic_energy": "O 73%", "motion": "bends MoO₄ groups"}, {"frequency_cm-1": 274, "symmetry": "Eu (⊥ c)", "relative_intensity": 0, "raman_active": false, "kinetic_energy": "O 81%", "motion": "bends MoO₄ groups"}, {"frequency_cm-1": 278, "symmetry": "A1g", "relative_intensity": null, "raman_active": true, "kinetic_energy": "O 96%", "motion": "bends MoO₄ groups"}, {"frequency_cm-1": 281, "symmetry": "A1u", "relative_intensity": null, "raman_active": false, "kinetic_energy": "O 90%", "motion": "bends MoO₄ groups"}, {"frequency_cm-1": 282, "symmetry": "Eu (⊥ c)", "relative_intensity": 0, "raman_active": false, "kinetic_energy": "O 89%", "motion": "bends MoO₄ groups"}, {"frequency_cm-1": 282, "symmetry": "Eg", "relative_intensity": null, "raman_active": true, "kinetic_energy": "O 70%, Zr 25%", "motion": "bends MoO₄ groups"}, {"frequency_cm-1": 286, "symmetry": "A2u (∥ c)", "relative_intensity": 0, "raman_active": false, "kinetic_energy": "O 84%", "motion": "bends MoO₄ groups"}, {"frequency_cm-1": 288, "symmetry": "A2g", "relative_intensity": null, "raman_active": false, "kinetic_energy": "O 85%", "motion": "bends MoO₄ groups"}, {"frequency_cm-1": 300, "symmetry": "A2u (∥ c)", "relative_intensity": 5, "raman_active": false, "kinetic_energy": "O 78%", "motion": "bends MoO₄ groups"}, {"frequency_cm-1": 302, "symmetry": "Eu (⊥ c)", "relative_intensity": 0, "raman_active": false, "kinetic_energy": "O 84%", "motion": "bends MoO₄ groups"}, {"frequency_cm-1": 308, "symmetry": "A1u", "relative_intensity": null, "raman_active": false, "kinetic_energy": "O 93%", "motion": "bends MoO₄ groups"}, {"frequency_cm-1": 309, "symmetry": "A2g", "relative_intensity": null, "raman_active": false, "kinetic_energy": "O 78%, Mo 18%", "motion": "bends MoO₄ groups"}, {"frequency_cm-1": 310, "symmetry": "Eg", "relative_intensity": null, "raman_active": true, "kinetic_energy": "O 64%, Mo 29%", "motion": "bends MoO₄ groups"}, {"frequency_cm-1": 311, "symmetry": "A1g", "relative_intensity": null, "raman_active": true, "kinetic_energy": "O 92%", "motion": "bends MoO₄ groups"}, {"frequency_cm-1": 312, "symmetry": "Eg", "relative_intensity": null, "raman_active": true, "kinetic_energy": "O 95%", "motion": "bends MoO₄ groups"}, {"frequency_cm-1": 314, "symmetry": "Eu (⊥ c)", "relative_intensity": 0, "raman_active": false, "kinetic_energy": "O 95%", "motion": "bends MoO₄ groups"}, {"frequency_cm-1": 317, "symmetry": "A2u (∥ c)", "relative_intensity": 0, "raman_active": false, "kinetic_energy": "O 71%", "motion": "bends MoO₄ groups"}, {"frequency_cm-1": 326, "symmetry": "Eg", "relative_intensity": null, "raman_active": true, "kinetic_energy": "O 97%", "motion": "bends MoO₄ groups"}, {"frequency_cm-1": 329, "symmetry": "Eu (⊥ c)", "relative_intensity": 0, "raman_active": false, "kinetic_energy": "O 90%", "motion": "bends MoO₄ groups"}, {"frequency_cm-1": 333, "symmetry": "Eg", "relative_intensity": null, "raman_active": true, "kinetic_energy": "O 96%", "motion": "bends MoO₄ groups"}, {"frequency_cm-1": 340, "symmetry": "A1g", "relative_intensity": null, "raman_active": true, "kinetic_energy": "O 94%", "motion": "bends MoO₄ groups"}, {"frequency_cm-1": 348, "symmetry": "A2g", "relative_intensity": null, "raman_active": false, "kinetic_energy": "O 87%", "motion": "bends MoO₄ groups"}, {"frequency_cm-1": 348, "symmetry": "Eu (⊥ c)", "relative_intensity": 4, "raman_active": false, "kinetic_energy": "O 68%, Mo 21%", "motion": "bends MoO₄ groups"}, {"frequency_cm-1": 351, "symmetry": "Eg", "relative_intensity": null, "raman_active": true, "kinetic_energy": "O 82%", "motion": "bends MoO₄ groups"}, {"frequency_cm-1": 352, "symmetry": "A1u", "relative_intensity": null, "raman_active": false, "kinetic_energy": "O 70%, Mo 16%", "motion": "bends MoO₄ groups"}, {"frequency_cm-1": 354, "symmetry": "Eg", "relative_intensity": null, "raman_active": true, "kinetic_energy": "O 76%, Mo 21%", "motion": "bends MoO₄ groups"}, {"frequency_cm-1": 357, "symmetry": "Eu (⊥ c)", "relative_intensity": 0, "raman_active": false, "kinetic_energy": "O 76%, Mo 18%", "motion": "bends MoO₄ groups"}, {"frequency_cm-1": 359, "symmetry": "A2g", "relative_intensity": null, "raman_active": false, "kinetic_energy": "O 77%, Mo 22%", "motion": "bends MoO₄ groups"}, {"frequency_cm-1": 365, "symmetry": "A1u", "relative_intensity": null, "raman_active": false, "kinetic_energy": "O 73%, Zr 20%", "motion": "bends MoO₄ groups"}, {"frequency_cm-1": 371, "symmetry": "A2u (∥ c)", "relative_intensity": 1, "raman_active": false, "kinetic_energy": "O 74%, Mo 22%", "motion": "bends MoO₄ groups"}, {"frequency_cm-1": 372, "symmetry": "A1g", "relative_intensity": null, "raman_active": true, "kinetic_energy": "O 81%", "motion": "bends MoO₄ groups"}, {"frequency_cm-1": 376, "symmetry": "Eu (⊥ c)", "relative_intensity": 1, "raman_active": false, "kinetic_energy": "O 72%, Mo 16%", "motion": "bends MoO₄ groups"}, {"frequency_cm-1": 378, "symmetry": "Eg", "relative_intensity": null, "raman_active": true, "kinetic_energy": "O 83%", "motion": "bends MoO₄ groups"}, {"frequency_cm-1": 381, "symmetry": "Eg", "relative_intensity": null, "raman_active": true, "kinetic_energy": "O 81%", "motion": "bends MoO₄ groups"}, {"frequency_cm-1": 385, "symmetry": "Eu (⊥ c)", "relative_intensity": 0, "raman_active": false, "kinetic_energy": "O 81%, Mo 15%", "motion": "bends MoO₄ groups"}, {"frequency_cm-1": 401, "symmetry": "A1g", "relative_intensity": null, "raman_active": true, "kinetic_energy": "O 76%, Mo 23%", "motion": "bends MoO₄ groups"}, {"frequency_cm-1": 421, "symmetry": "A1u", "relative_intensity": null, "raman_active": false, "kinetic_energy": "O 75%, Mo 17%", "motion": "bends MoO₄ groups"}, {"frequency_cm-1": 747, "symmetry": "A2g", "relative_intensity": null, "raman_active": false, "kinetic_energy": "O 80%, Mo 20%", "motion": "stretches Mo–O antisymmetrically"}, {"frequency_cm-1": 749, "symmetry": "Eu (⊥ c)", "relative_intensity": 22, "raman_active": false, "kinetic_energy": "O 78%, Mo 21%", "motion": "stretches Mo–O antisymmetrically"}, {"frequency_cm-1": 751, "symmetry": "Eu (⊥ c)", "relative_intensity": 100, "raman_active": false, "kinetic_energy": "O 78%, Mo 21%", "motion": "stretches Mo–O antisymmetrically"}, {"frequency_cm-1": 756, "symmetry": "A2u (∥ c)", "relative_intensity": 0, "raman_active": false, "kinetic_energy": "O 80%, Mo 20%", "motion": "stretches Mo–O antisymmetrically"}, {"frequency_cm-1": 758, "symmetry": "Eg", "relative_intensity": null, "raman_active": true, "kinetic_energy": "O 81%, Mo 19%", "motion": "stretches Mo–O antisymmetrically"}, {"frequency_cm-1": 760, "symmetry": "Eu (⊥ c)", "relative_intensity": 3, "raman_active": false, "kinetic_energy": "O 80%, Mo 20%", "motion": "stretches Mo–O antisymmetrically"}, {"frequency_cm-1": 760, "symmetry": "Eg", "relative_intensity": null, "raman_active": true, "kinetic_energy": "O 81%, Mo 19%", "motion": "stretches Mo–O antisymmetrically"}, {"frequency_cm-1": 763, "symmetry": "A1g", "relative_intensity": null, "raman_active": true, "kinetic_energy": "O 78%, Mo 21%", "motion": "stretches Mo–O antisymmetrically"}, {"frequency_cm-1": 764, "symmetry": "Eu (⊥ c)", "relative_intensity": 0, "raman_active": false, "kinetic_energy": "O 80%, Mo 20%", "motion": "stretches Mo–O antisymmetrically"}, {"frequency_cm-1": 766, "symmetry": "Eg", "relative_intensity": null, "raman_active": true, "kinetic_energy": "O 82%, Mo 18%", "motion": "stretches Mo–O antisymmetrically"}, {"frequency_cm-1": 768, "symmetry": "Eg", "relative_intensity": null, "raman_active": true, "kinetic_energy": "O 81%, Mo 19%", "motion": "stretches Mo–O antisymmetrically"}, {"frequency_cm-1": 769, "symmetry": "A1u", "relative_intensity": null, "raman_active": false, "kinetic_energy": "O 78%, Mo 21%", "motion": "stretches Mo–O antisymmetrically"}, {"frequency_cm-1": 870, "symmetry": "A2u (∥ c)", "relative_intensity": 32, "raman_active": false, "kinetic_energy": "O 87%", "motion": "stretches Mo–O"}, {"frequency_cm-1": 889, "symmetry": "Eu (⊥ c)", "relative_intensity": 0, "raman_active": false, "kinetic_energy": "O 85%", "motion": "stretches Mo–O antisymmetrically"}, {"frequency_cm-1": 890, "symmetry": "Eg", "relative_intensity": null, "raman_active": true, "kinetic_energy": "O 85%", "motion": "stretches Mo–O antisymmetrically"}, {"frequency_cm-1": 921, "symmetry": "Eg", "relative_intensity": null, "raman_active": true, "kinetic_energy": "O 84%, Mo 16%", "motion": "stretches Mo–O antisymmetrically"}, {"frequency_cm-1": 922, "symmetry": "Eu (⊥ c)", "relative_intensity": 0, "raman_active": false, "kinetic_energy": "O 84%, Mo 16%", "motion": "stretches Mo–O antisymmetrically"}, {"frequency_cm-1": 945, "symmetry": "A1u", "relative_intensity": null, "raman_active": false, "kinetic_energy": "O 80%, Mo 19%", "motion": "stretches Mo–O antisymmetrically"}, {"frequency_cm-1": 953, "symmetry": "A1g", "relative_intensity": null, "raman_active": true, "kinetic_energy": "O 82%, Mo 18%", "motion": "stretches Mo–O antisymmetrically"}, {"frequency_cm-1": 983, "symmetry": "A1u", "relative_intensity": null, "raman_active": false, "kinetic_energy": "O 97%", "motion": "stretches Mo–O symmetrically"}, {"frequency_cm-1": 986, "symmetry": "Eu (⊥ c)", "relative_intensity": 0, "raman_active": false, "kinetic_energy": "O 96%", "motion": "stretches Mo–O"}, {"frequency_cm-1": 986, "symmetry": "Eg", "relative_intensity": null, "raman_active": true, "kinetic_energy": "O 96%", "motion": "stretches Mo–O"}, {"frequency_cm-1": 995, "symmetry": "A2u (∥ c)", "relative_intensity": 0, "raman_active": false, "kinetic_energy": "O 94%", "motion": "stretches Mo–O"}, {"frequency_cm-1": 996, "symmetry": "Eg", "relative_intensity": null, "raman_active": true, "kinetic_energy": "O 95%", "motion": "stretches Mo–O"}, {"frequency_cm-1": 996, "symmetry": "Eu (⊥ c)", "relative_intensity": 0, "raman_active": false, "kinetic_energy": "O 95%", "motion": "stretches Mo–O"}, {"frequency_cm-1": 1001, "symmetry": "A2g", "relative_intensity": null, "raman_active": false, "kinetic_energy": "O 89%", "motion": "stretches Mo–O antisymmetrically"}, {"frequency_cm-1": 1001, "symmetry": "A2u (∥ c)", "relative_intensity": 1, "raman_active": false, "kinetic_energy": "O 89%", "motion": "stretches Mo–O antisymmetrically"}, {"frequency_cm-1": 1006, "symmetry": "A2g", "relative_intensity": null, "raman_active": false, "kinetic_energy": "O 84%, Mo 16%", "motion": "stretches Mo–O antisymmetrically"}, {"frequency_cm-1": 1013, "symmetry": "A1g", "relative_intensity": null, "raman_active": true, "kinetic_energy": "O 99%", "motion": "stretches Mo–O symmetrically"}, {"frequency_cm-1": 1014, "symmetry": "A2g", "relative_intensity": null, "raman_active": false, "kinetic_energy": "O 98%", "motion": "stretches Mo–O"}, {"frequency_cm-1": 1017, "symmetry": "A1g", "relative_intensity": null, "raman_active": true, "kinetic_energy": "O 88%", "motion": "stretches Mo–O antisymmetrically"}, {"frequency_cm-1": 1021, "symmetry": "A1u", "relative_intensity": null, "raman_active": false, "kinetic_energy": "O 89%", "motion": "stretches Mo–O antisymmetrically"}]}, "ground_state": {"method": "r²SCAN+rVV10", "program": "dft", "energy_above_hull_meV_per_atom": 29, "magnetic_order": "none"}, "notes_on_the_results": {"notes": ["The Born charges, as means over directions and each element's atoms, are 7.43 for Zr, 4.76 for Mo and −2.12 for O. A line's dipole needn't follow from the mean Born charges, since their principal values run from −5.53 to −0.50 for O.", "The lowest vibration at Γ, at 21i cm⁻¹, is too near zero to tell whether the crystal would distort.", "The remaining notes are on the crystal's structure and ground state.", "The crystal lies 29 meV per atom above another structure of this formula, a measured one (COD 1540280) in space group C2/c."]}, "run_times": {"this_property": ["r²SCAN+rVV10 finite-difference Γ-point phonons with their ground state (66 atoms, 12 k-points): 19 s on one H100 GPU.", "r²SCAN DFPT permittivity and Born charges with their ground state (66 atoms, 12 k-points, further k-points of its own for the field's response): 5 s on one H100 GPU.", "Together these used 25 s of an H100."]}}